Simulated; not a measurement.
{"formula": "CdSb2", "space_group": "I4_122", "property": "relaxed structure and formation energy", "method": {"name": "r²SCAN+rVV10", "program": "dft", "known_error": "On compounds with a large volume per atom in our tests, it missed measured formation enthalpies by 0.06 eV per atom and volumes by 1.7% on average."}, "notes": ["A learned potential took the relaxation's first steps, and DFT finished it. No distortion of lower symmetry was looked for, except any that an order of spins or orbitals brings, so the crystal may be unstable against one.", "The values with spin–orbit coupling rest on a further run, with no atom moved. All the others leave it out.", "The hull is built from a list of measured and predicted phases of these elements, in the same method. Most of those were relaxed by a learned potential and then loosely by DFT, which in a few left the potential's cell as it was.", "The formation energy is relative to hcp Cd and rhombohedral Sb."], "caution": "Some of these results are doubtful; see the notes after them.", "structure": {"cell": {"a": 8.652, "c": 5.041}, "sites": [["Cd", "4a", 0, 0, 0], ["Sb", "8f", 0.4569, 0.25, 0.125]], "relaxed_in": "r²SCAN+rVV10", "before_relaxation": {"source": "a calculated one from the Alexandria database", "space_group": "I4_122", "cell": {"a": 8.73, "c": 5.157}, "sites": [["Cd", "4a", 0, 0, 0], ["Sb", "8f", 0.4576, 0.25, 0.125]]}}, "values": {"formation_energy_eV_per_atom": -0.035, "energy_above_hull_meV_per_atom": 20, "cohesive_energy_eV_per_atom": 2.34, "band_gap_eV": 0.18, "gap_is_direct": false, "least_direct_gap_eV": 0.53, "density_g_per_cm3": 6.27, "volume_Å3_per_atom": 31.44, "magnetic_order": "none", "formation_energy_with_spin_orbit_eV_per_atom": -0.033, "band_gap_with_spin_orbit_eV": 0.11, "least_direct_gap_with_spin_orbit_eV": 0.42, "dimensions_of_bonding": 3, "is_polar": false, "nearest_neighbours_Å": {"Sb–Sb": 2.83, "Cd–Sb": 2.9}, "neighbours": {"Cd": "4 Sb at 2.90 Å", "Sb": "2 Sb at 2.83 Å and 2 Cd at 2.90 Å"}, "lowest_mixture_of_other_formulas": [{"formula": "CdSb", "space_group": "Pbca", "share_of_atoms": 0.667, "formation_energy_eV_per_atom": -0.082, "structure_is_from": "the Materials Project"}, {"formula": "Sb", "share_of_atoms": 0.333}], "energy_above_that_mixture_meV_per_atom": 20}, "notes_on_the_results": {"notes": ["With a gap as narrow as this crystal's, r²SCAN+rVV10 can put the wrong valley lowest, as it does in Ge.", "Another structure of this formula, one built by analogy with a form of CdP₂, in space group P4_12_12, lies 17 meV per atom above the crystal.", "The relaxed crystal is itself among the listed phases, one built by analogy with a form of CdAs₂.", "No moments survive from a start with parallel spins.", "The band gap is indirect, from the zone-boundary point k = (1, 0, 0) to Γ. The least direct gap lies at a point near k = (0, 0, 0.67). Here k is in the reciprocal axes of the conventional cell.", "In r²SCAN+rVV10, a gap as narrow as this crystal's is often half the real one, or less."]}, "run_times": {"relaxation_and_ground_state": ["The learned potential PET-MAD, first guess at the structure, which DFT may not use (6 atoms): 14 s on 4 vCPUs (Intel Xeon).", "r²SCAN+rVV10 single point, 6 runs (6 atoms): from 4 s (81 k-points, light settings) to 30 s (45 k-points, spin-polarised) on 4 vCPUs (AMD EPYC), summing to 79 s.", "r²SCAN+rVV10 relaxation (6 atoms, 96 k-points, 5 steps): 63 s on 4 vCPUs (AMD EPYC).", "r²SCAN+rVV10 single point with band energies, 2 runs (6 atoms, 108 k-points): 13 s (bands at 23 k-points) and 22 s (bands at 84 k-points) on 4 vCPUs (AMD EPYC).", "r²SCAN+rVV10+SOC single point with band energies (6 atoms, 81 k-points, bands at 11 k-points): 21 s on 16 vCPUs (AMD EPYC).", "Together these used 18 vCPU-minutes."]}}